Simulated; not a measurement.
{"formula": "ZrGeTe4", "space_group": "Cmc2_1", "property": "the band gap in LAK, TASK, mTASK or HLE17, semilocal stand-ins for a hybrid", "method": {"name": "a meta-GGA made for gaps, starting from the crystal as relaxed in r²SCAN+rVV10", "program": "VASP 6.6.1", "settings": {"functional": "mTASK"}, "run_in": "mTASK", "in_general": "Each meta-GGA is self-consistent on the ground state's structure and magnetic order, without spin–orbit coupling. Against measured gaps, our mean signed errors for s–p semiconductors and for insulators over 4.5 eV were: TASK +0.1 and −0.5 eV, mTASK +0.4 and +0.5, LAK −0.2 and −2.4, HLE17 −0.3 and −1.7, and r²SCAN −0.6 and −2.5. All were low for oxides with empty d shells, and TASK averaged −0.7 in oxides and fluorides. VASP gives the levels, and our own scripts find the band edges. Any check in GPAW calls Libxc through a wrapper of our own for LAK and HLE17, and makes some of its PAW files afresh."}, "structure": {"cell": {"a": 4.007, "b": 16.194, "c": 11.078}, "sites": [["Zr", "4a", 0, 0.1529, 0], ["Ge", "4a", 0, 0.2716, 0.1911], ["Te", "4a", 0, 0.1208, 0.7264], ["Te", "4a", 0, 0.2217, 0.4233], ["Te", "4a", 0, 0.3994, 0.6859], ["Te", "4a", 0, 0.4815, 0.4698]], "relaxed_in": "r²SCAN+rVV10", "starting_structure": "a measured one from the Crystallography Open Database"}, "values": {"band_gap_in_mTASK_in_eV": 0.85, "excess_of_the_least_direct_gap_over_the_band_gap_in_mTASK_in_eV": 0.09}, "notes_on_the_results": {"notes": ["Band gap in mTASK, by VASP, on the structure that r²SCAN+rVV10 gave: 0.85 eV, indirect, from the zone-boundary point k = (0, 1, 0) to the zone-boundary point k = (0, 0, 0.5). The least direct gap is 0.93 eV, at the zone-boundary point k = (0, 1, 0). Here k is in the reciprocal axes of the conventional cell.", "Band gap in r²SCAN+rVV10 itself, by our DFT code in the ground state: 0.46 eV, indirect, from the zone-boundary point k = (0, 1, 0) to the zone-boundary point k = (0, 0, 0.5)."]}, "run_times": {"this_calculation": ["VASP, mTASK ground state and band-edge search (12 atoms, 81 k-points): 5.2 min on 16 vCPUs (AMD EPYC)."]}}